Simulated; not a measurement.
{"formula": "Na2CdFeCl6", "space_group": "P1", "property": "magnetic ground state among collinear orders", "method": {"name": "r²SCAN+U (U = 2.5 eV on Fe)", "program": "dft", "known_error": "On oxides and halides with a U in our tests, it told rightly whether a magnet has a net moment or is an antiferromagnet in 158 of 184, missed measured ordered moments by 0.3 μB on average, and gave an order to 10 of 11 that really have none. Its competing phases and elements may have used any of our builds. Put on one zero, their energies agreed within 0.13 meV per atom in nine of ten, but about one magnetic run in fifty ended in another state."}, "notes": ["The moments are spins alone, and a site's is that within a sphere whose radius is about 0.4 of its atom's shortest bond.", "A label such as Cl1 counts that element's sites, in the structure's order.", "In our tests on five chlorides and bromides, the gap in r²SCAN with a U was up to 1.5 eV too narrow.", "With a U, an order of the d orbitals can distort a crystal far more than it really does."], "caution": "Some of these results are doubtful; see the notes after them.", "values": {"magnetic_order": "antiferromagnetic", "kind_of_order_is_decided_in_this_method": true, "net_moment_μB_per_formula_unit": 0.0, "site_moments_μB": {"Fe": [3.61, -3.61], "Cl1": [0.03, -0.03]}, "list_of_orders": [{"order": "the ground state's order (spins opposed in all of the Fe–Fe pairs at 6.70 Å, none at 6.75 Å, all at 6.77 Å, all at 7.05 Å and half at 7.09 Å)", "energy_meV_per_magnetic_atom": -2.0}, {"order": "spins opposed in none of the Fe–Fe pairs at 6.70 Å, none at 6.75 Å, none at 6.77 Å, all at 7.05 Å and all at 7.09 Å", "energy_meV_per_magnetic_atom": -1.6}, {"order": "spins opposed in none of the Fe–Fe pairs at 6.70 Å, all at 6.75 Å, all at 6.77 Å, all at 7.05 Å and half at 7.09 Å", "energy_meV_per_magnetic_atom": -1.5}, {"order": "spins opposed in all of the Fe–Fe pairs at 6.70 Å, all at 6.75 Å, none at 6.77 Å, none at 7.05 Å and all at 7.09 Å", "energy_meV_per_magnetic_atom": -1.3}, {"order": "parallel spins", "energy_meV_per_magnetic_atom": 0}]}, "structure": {"cell": {"a": 6.704, "b": 6.748, "c": 7.054, "alpha": 61.84, "beta": 62, "gamma": 60.41}, "sites": [["Na", "1a", 0, 0, 0], ["Na", "1a", 0.4982, 0.4921, 0.5101], ["Cd", "1a", 0.2959, 0.2931, 0.1174], ["Fe", "1a", 0.7959, 0.7971, 0.6103], ["Cl", "1a", 0.0512, 0.6801, 0.8287], ["Cl", "1a", 0.1657, 0.5722, 0.3407], ["Cl", "1a", 0.4334, 0.0567, 0.8353], ["Cl", "1a", 0.5751, 0.9136, 0.3493], ["Cl", "1a", 0.674, 0.433, 0.8357], ["Cl", "1a", 0.9195, 0.1666, 0.3419]], "relaxed_in": "r²SCAN+U (U = 2.5 eV on Fe)", "starting_structure": "a calculated one from the Alexandria database"}, "ground_state": {"method": "r²SCAN+U", "program": "dft", "energy_above_hull_meV_per_atom": 29}, "notes_on_the_results": {"notes": ["By their coarse meshes of k-points, the list's energies can be several meV off.", "The crystal's relaxation began in space group R3 with 10 atoms in the primitive cell, and didn't keep that symmetry.", "Spins are opposed in all of the Fe–Fe pairs at 6.70 Å and in none at 6.75 Å. The spins form alternating (101) layers, 4.9 Å apart. With its spins parallel, the net moment is 4.00 μB per formula unit, which counts the spin outside the spheres too.", "This is the lowest state found from nine collinear starts. The list's distances and energies, per Fe, are from rougher runs with fewer k-points, on the structure relaxed from parallel spins. With the full k-points, and relaxed only where that promised a gain, this state lies 2.0 meV per Fe below parallel spins. Relaxing this order promised next to no gain, so its structure is the one to which the parallel start relaxed. The list leaves out further states, from −1.2 up.", "The electrons with a U may settle in several states, and this is the lowest that a search found in this cell. The orbitals with a U have less symmetry than the starting structure, and the atoms were free to follow. A run that starts from free atoms' orbitals, with high parallel spins, ends instead in a metal. That lies 77 meV per atom above the lowest state that a search of the orbitals finds, with both on a starting guess that a learned potential had relaxed and DFT hadn't."]}}